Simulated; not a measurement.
{"formula": "AgCu3O2", "space_group": "R-3m", "property": "point defect", "of": {"defect": "interstitial Ag"}, "method": {"name": "HSE06 supercell at one k-point, with the atoms held where r²SCAN left them after a search in PBEsol, and corrected for its size", "program": "VASP 6.6.1, with our DFT code for the band gap and the permittivities, and pydefect 0.10.1 for the correction"}, "notes": ["Charges from +3 to −1 were calculated, in a supercell of 54 atoms whose images lie 9.8 Å apart. There, at one mean-value k-point, away from Γ, VASP relaxed ten defect structures with PBEsol, and then, with r²SCAN, the best at each charge that the defect held. A relaxation stops, often at its first step in the second functional, once it is predicted to gain under 4 meV more in the first or 8 meV in the second, and that gain is counted. One that runs out of steps may have up to 50 meV left. The size correction (after Kumagai and Oba) uses a static permittivity of 7.6 to 10.5 by axis.", "Where Ag has a partly filled d or f shell, its levels are less sure, since its structures and spins come from semilocal functionals, and a hybrid too can misplace such a shell.", "Each charge's spin was chosen at a k-point that splits degenerate levels, and in PBEsol unless another came close there, so a higher one may be the true one. Only its likeliest places were calculated, so a lower one may have been missed. Only the nearest neighbours are listed, so longer bonds may be left out.", "The remaining notes are on the crystal's structure and ground state.", "r²SCAN binds monovalent Cu in oxides too weakly against divalent Cu and the metal, by about 0.1 eV for each Cu atom in our test against measurement. So it makes Cu₂O unstable against CuO and Cu, though the real one is stable.", "r²SCAN puts Cu's and Ag's filled d levels too high, so such a compound's gap is typically 0.8 to 1.5 eV too narrow, and can close."], "caution": "Some of these results are doubtful; see the notes after them.", "structure": {"cell": {"a": 5.671, "c": 9.123}, "sites": [["Ag", "3a", 0, 0, 0], ["Cu", "9e", 0.5, 0, 0], ["O", "6c", 0, 0, 0.2457]], "relaxed_in": "r²SCAN", "starting_structure": "a calculated one from the Open Quantum Materials Database"}, "values": {"host_band_gap_eV": 1.95, "stable_charges": [1, 0], "further_charges_may_be_stable": true, "transition_levels": [{"charges": "+1/0", "above_valence_band_eV": null, "below_conduction_band_eV": null}]}, "ground_state": {"method": "r²SCAN", "program": "our DFT code", "energy_above_hull_meV_per_atom": 77, "magnetic_order": "none"}, "notes_on_the_results": {"notes": ["VASP then ran HSE06 on three of the defect's structures and on the perfect cell, with the atoms held. Those are the states that were stable in r²SCAN or might become so, with any other spin that lay lowest in PBEsol but that neither of the two could hold, and the hybrid hasn't tested any other charge. The valence-band top is the perfect cell's highest level, moved by r²SCAN's step from its k-point to the true top, and the gap of 1.9 eV is HSE06's by our DFT code.", "A carrier that is widely spread in r²SCAN isn't shown to be localised in the hybrid. In so small a cell its exchange with itself and the size correction then make its level too deep, so that isn't settled.", "A charge of −1 isn't counted, since its last carriers may belong to the host, and stay near the defect only in so small a cell. But it may be a real state of the defect.", "As the Fermi level rises through the gap, the defect's charge seems to go from +1 to 0, then −1. (+1/0) isn't settled, and came out 1.32 eV above the valence-band top and 0.63 eV below the conduction-band bottom. (0/−1) isn't settled, and came out 1.82 eV above the valence-band top and 0.13 eV below the conduction-band bottom.", "Counting from the valence-band top, the study from r²SCAN's energies, in the same gap, has (+1/0) at 1.61 eV.", "At a charge of +1, it has 6 Cu at 2.52 to 2.61 Å and 3 O at 2.82 to 2.94 Å. At a charge of 0, with one unpaired electron, it has 6 Cu at 2.55 to 2.64 Å and 5 O at 2.87 to 3.10 Å. At a charge of −1, it has 6 Cu at 2.59 to 2.63 Å and 3 O at 2.94 to 3.13 Å.", "The remaining notes are on the crystal's structure and ground state.", "The crystal's relaxation moved far from the starting structure."], "on_the_method": {"known_error": "This sort of defect wasn't checked systematically, but donors' levels deeper than 0.1 eV were 0.3 eV from measured ones on average, and anion vacancies' 0.5 eV."}}, "run_times": {"this_property": ["Our DFT code, r²SCAN single point (6 atoms, 5×5×5 k-mesh): 5 s on 4 vCPUs (Intel Xeon).", "Our DFT code, HSE06 single point with band energies (6 atoms, 175 k-points, bands at 4 k-points): 43 s on 16 vCPUs (AMD EPYC).", "Our DFT code, r²SCAN single point with band energies (6 atoms, 200 k-points, bands at 4 k-points): 5 s on 4 vCPUs (Intel Xeon).", "Our DFT code, r²SCAN DFPT Γ-point phonons, permittivity and Born charges with their ground state (6 atoms, 7×7×7 k-mesh, further k-points of its own for the field's response): 22 s on 16 vCPUs (AMD EPYC).", "pydefect, finite-size charge corrections, 12 runs: 2 to 3 s each on 4 vCPUs, summing to 27 s.", "Its runs, timed or not, include those on the perfect crystal, and the semilocal search for the defect's structures."]}}